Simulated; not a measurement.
{"material": "amorphous Al₄₀Sn₄₀In₂₀ oxide", "nominal_atomic_percent": {"Al": 14.81, "In": 7.41, "O": 62.96, "Sn": 14.81}, "how_its_cells_were_made": "The learned potential PET-MAD-S 1.6 cooled 6 melts of about 99 atoms (starting temperature 3400 to 3900 K) at 75 to 87 K/ps, with its pressure corrected to DFT's, to 45% of their starting temperature, and then to 300 K in a few ps. VASP, in r²SCAN+rVV10 without spin, then relaxed each glass's atoms and volume at 0 K. Springs kept the hot anions from pairing. So fast a quench leaves more disorder than a real glass has, and the composition may really crystallise or unmix.", "cell": "Number 4 of 6. One cell's values scatter about the glass's.", "atoms_in_the_cell": {"Al": 15, "In": 7, "O": 63, "Sn": 15}, "structure": {"method": "A learned potential's quench, last relaxed in r²SCAN+rVV10 by our DFT code.", "cubic_cell_side_angstrom": 10.603, "positions_angstrom": {"Al": [[6.61, 8.67, 2.65], [8.72, 3.09, 2.39], [7.85, 5.85, 2.33], [3.47, 4.52, 4.73], [2.85, 2.44, 2.04], [3.18, 7.83, 10.31], [9.12, 3.42, 5.44], [10.44, 5.51, 3.33], [0.13, 6.67, 9.46], [1.24, 10.16, 3.94], [9.1, 8.24, 4.37], [0.05, 1.83, 0.37], [0.87, 9.27, 0.76], [6.66, 4.44, 7.33], [8.57, 8.24, 0.31]], "In": [[1.13, 7.18, 6.21], [8.46, 8.37, 7.5], [4.92, 5.63, 1.9], [2.08, 4.23, 7.47], [4.5, 2.15, 6.59], [9.59, 4.42, 8.22], [2.69, 0.7, 9.46]], "O": [[1.68, 10.54, 7.7], [2.32, 9.39, 10.39], [4.62, 2.08, 2.86], [1.25, 2.88, 1.11], [9.7, 7.89, 5.96], [2.02, 8.93, 5.01], [8.96, 2.45, 0.65], [5.45, 5.47, 10.44], [0.61, 5.9, 7.76], [4.24, 10.38, 8.24], [4.69, 8.33, 5.97], [7.43, 8.91, 4.29], [7.42, 8.44, 9.52], [4.07, 0.36, 5.58], [2.67, 4.61, 9.36], [9.28, 10.32, 7.63], [9.95, 1.93, 2.99], [0.35, 3.17, 7.08], [10.01, 9.68, 3.79], [9.05, 6.76, 3.42], [4.92, 4.71, 7.87], [0.98, 6.54, 4.3], [8.04, 6.6, 0.66], [5.54, 9.73, 0.49], [6.52, 1.17, 5.23], [6.56, 6.5, 7.51], [4.68, 7.77, 9.21], [3.8, 5.95, 3.66], [6.39, 2.62, 7.45], [10.43, 0.13, 0.99], [8.04, 9.25, 1.68], [5.15, 3.84, 5.14], [2.64, 7.84, 7.58], [3.46, 1.27, 0.75], [3.55, 4.06, 1.08], [7.27, 1.36, 2.35], [9.14, 1.74, 5.96], [1.1, 5.82, 2.04], [1.45, 8.92, 2.42], [6.76, 9.7, 7.02], [6.42, 6.97, 2.57], [5.78, 2.49, 0.12], [8.93, 2.3, 8.46], [8.06, 3.31, 4.08], [3.65, 7.32, 1.36], [1.76, 6.79, 10.19], [3.09, 5.66, 6.16], [9.01, 6.7, 8.71], [7.48, 4.39, 9.06], [10.45, 4.97, 10.08], [7.06, 0.6, 9.13], [10.54, 4.08, 4.56], [0.72, 1.56, 9.39], [5.37, 9.85, 3.09], [8.26, 4.5, 6.52], [1.96, 1.04, 3.1], [10.26, 8.22, 10.53], [2.51, 3.65, 3.41], [9.28, 4.71, 2.2], [3.63, 2.39, 8.51], [2.73, 3.1, 5.8], [0.88, 0.79, 5.39], [6.64, 4.37, 2.36]], "Sn": [[5.8, 9.62, 9.13], [7.02, 6.31, 9.54], [0.1, 1.14, 7.37], [1.61, 4.79, 0.44], [6.21, 2.8, 3.81], [7.7, 1.02, 7.13], [3.06, 9.59, 6.65], [9.03, 0.25, 2.51], [1.21, 2.46, 4.38], [5.77, 9.88, 5.13], [7.53, 2.43, 9.84], [4.45, 3.79, 9.77], [5.27, 0.76, 1.52], [4.43, 6.76, 7.32], [2.35, 7.18, 2.94]]}}, "density": {"method": "The volume that VASP's r²SCAN+rVV10 gave after the learned potential's quench.", "known_error": "It was 4% from the measured density (root mean square) in 45 oxide glasses and dense films.", "g_per_cm3": 5.57}, "thermal_conductivity": {"method": "Calculated by the harmonic theory of Allen and Feldman, in r²SCAN+rVV10 without spin, by our plane-wave PAW DFT code. That relaxed the cell's atoms again at its volume, to 0.003 eV/Å, and found its force constants by perturbation theory, at 500 eV and Γ. They were interpolated to 4×4×4 wavevectors, with the long-ranged forces of the Born charges. A mode's diffusivity sums its couplings to the others by the heat flux, and we gave that sum's delta function a Gaussian's standard deviation of 1.3 meV, which is four spacings of the lower half of the modes. The modes have Bose–Einstein statistics, and the structure is frozen at every temperature. Anharmonicity, the long free paths of sound waves, any electrons' heat and a film's interfaces are left out.", "known_error": "It usually reads low, and it failed its check on films. For about 55 bulk oxide glasses at room temperature, it gave a median 0.8 of the measured value, and 0.65 to 1.1 for eight in ten. About a quarter of those were measured as diffusivities, which we multiplied by our own heat capacities. For 19 oxide and nitride films the median was 0.8 too, but that range was 0.5 to 1.6, and it predicted the changes between one laboratory's films no better than assuming none. In–Zn and In–Ga–Zn oxides read 0.45 to 0.75, and no oxide of Hf or Zr could be checked. Other temperatures are nearly unchecked, and the cold values can be much lower still, as Si₃N₄'s was at 100 K.", "at_300_k_w_per_m_k": 0.881, "along_x_y_and_z_at_300_k_w_per_m_k": [0.935, 0.873, 0.836], "by_temperature_w_per_m_k": {"100 K": 0.413, "150 K": 0.586, "200 K": 0.717, "250 K": 0.812, "300 K": 0.881, "400 K": 0.969, "500 K": 1.02, "600 K": 1.05}}, "dielectric_response": {"method": "Perturbation theory in r²SCAN+rVV10 by our DFT code, on a shifted 2×2×2 mesh, with the ions' part from the harmonic modes at Γ. One soft mode can dominate that part in a cell.", "known_error": "These weren't themselves checked against measurements. In 356 oxide cells both constants were a median 2% above those of a method in VASP, whose static constant erred by about 25% against measured oxides. That one was 1.6 to 1.8 times too high for five of nine films with much La or Zr, and only 0.4 to 0.6 of the four highest measured constants, those of Nb₂O₅, SrTa₂O₆, LaLuO₃ and a bismuth borate.", "electronic_dielectric_constant": 3.73, "static_dielectric_constant": 13.5, "mean_born_charges_e": {"Al": 2.93, "In": 3.29, "O": -2.01, "Sn": 3.99}}, "run_times": ["r²SCAN+rVV10 relaxation, perturbation theory with a field and Allen–Feldman sums in our DFT code (100 atoms): 513 s on 16 vCPUs (AMD EPYC)."]}